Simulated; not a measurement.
{"formula": "NdAlO3", "space_group": "R-3c", "property": "refractive index and optical absorption", "method": {"name": "r²SCAN by independent particles, moved to HSE06's gap, without excitons, local fields, phonons or spin–orbit coupling", "program": "our DFT code"}, "notes": ["The 4f electrons of Nd are held in the core, so every transition from or to them is missing, and the real crystal can absorb light below these onsets.", "The remaining notes are on the crystal's structure and ground state.", "Nd is calculated as trivalent, with its 4f electrons held in the core, so their moment and levels are left out. Its PAW file is pslibrary's, regenerated with an added f projector that was set by agreement with VASP.", "The gap in r²SCAN is usually too narrow, but the 4f levels that are left out, above all Pr's and Tb's, can really lie inside a wide gap, and make the real one narrower still."], "structure": {"cell": {"a": 5.335, "c": 12.914}, "sites": [["Nd", "6a", 0, 0, 0.25], ["Al", "6b", 0, 0, 0], ["O", "18e", 0.4514, 0, 0.25]], "relaxed_in": "r²SCAN", "starting_structure": "a calculated one from the Materials Project"}, "values": {"refractive_index_at_long_wavelengths": 1.99, "electronic_permittivity": 3.96, "refractive_index_at_589_nm": 2.02, "refractive_index_at_589_nm_by_polarisation": {"across c": 2.03, "along c": 2.0}, "birefringence_at_long_wavelengths": 0.029, "birefringence_at_589_nm": 0.03, "abbe_number": 51, "onset_of_direct_absorption_at_1_per_μm_eV": 6.07, "onset_above_band_gap_eV": 0.33, "onset_of_direct_absorption_at_10_per_μm_eV": 6.87, "direct_absorption_at_589_nm_per_μm": 0, "efficiency_of_an_ideal_solar_cell_0.5_μm_thick_by_direct_absorption_percent": 0.0}, "ground_state": {"method": "r²SCAN", "program": "our DFT code", "energy_above_hull_meV_per_atom": 0, "magnetic_order_without_4f_moments": "none"}, "notes_on_the_results": {"notes": ["Every transition is moved up by 0.99 eV, which makes the least direct gap 5.78 eV, as in HSE06. The band gap in HSE06 is 5.74 eV, and without phonons nothing is absorbed between the two.", "The transition across r²SCAN's least direct gap, at Γ, is weak: its Kane energy 2|p|²/m is 0.06 eV, as a mean over polarisations (0.09 across c and 0.00 along c). That is summed over the 2 transitions within about 0.03 eV of the lowest. The first transition at that point whose mean Kane energy is 1 eV or more lies 1.06 eV higher.", "The polarisations' onsets lie close together: their spread, from where one reaches 1 per μm to where all do, is 0.04 eV.", "Up to 13 eV, the mean ε₂, smoothed, has peaks of 7.1 at 8.6 eV and 3.3 at 12.5 eV.", "The onsets share the error of HSE06's gap. In our tests on crystals other than halides to which it gave 4 to 6 eV, HSE06 missed 14 measured band gaps by 0.4 eV on average, nearly always too narrow, and 28 edges of absorption by as much, either way."], "on_the_method": {"known_error": "We have no test with 4f electrons held in the core, and in our tests on 54 other crystals with direct gaps over 1.2 eV, it missed the refractive index measured below the gap by 3% on average."}}, "run_times": {"this_property": ["Our DFT code, HSE06 single point with band energies (10 atoms, 4×4×4 k-mesh, bands at 1 k-point): 15 s on 16 vCPUs (AMD EPYC).", "Our DFT code, r²SCAN single point with independent-particle optics, 2 runs (10 atoms, 196 k-points): 7 s (1 k-point for the optics, 28 empty bands) and 1.9 min (36 empty bands) on 4 vCPUs (AMD EPYC).", "Together these used 12 vCPU-minutes."]}}